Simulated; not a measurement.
{"fragment": "Cl", "formula": "Cl", "covered_by": "N*, 20 in the cell, or 14.8 a nm²", "face": "Mo₃Si(110)", "about": "Part of a network of reactions for the thermal atomic layer deposition of Mo3Si on itself. The slab was cut from the crystal at rev-vdW-DF2's lattice (a = 4.891 Å), and is 6.7 Å thick, with its lowest 44% of atoms held and Si outermost. In rev-vdW-DF2 it had the lowest surface energy of 15 endings of 5 low-index faces that aren't polar, each in its smallest cell, at chemical potentials midway between those of the film's equilibria with its two neighbouring solids. In rev-vdW-DF2's tests of this slab with Cl, CO and an adatom, a finer k-mesh than the energies' moved an energy of adsorption by up to 0.008 eV (0.5%), a wider cell (where the site was the same) by 0.005 eV (0.3%), and more held layers by 0.05 eV (3.1%), where the percentages are of those energies' mean size.", "method": "Plane-wave PAW DFT in our DFT code. rev-vdW-DF2 made the structures and vibrations, from starts that learned potentials proposed, and r²SCAN+rVV10, optB88-vdW and RPBE are single points on those structures. optB88-vdW is close kin to rev-vdW-DF2, so their agreement shows little. RPBE has no dispersion, so it binds large fragments too weakly, to the slab and to each other. A star marks what is adsorbed. Energies are electronic, with no zero-point energy unless they say so. PET-MAD ran with D3 dispersion. The slab is Mo48Si24, with its lowest 32 atoms held, in a cell of 1.35 nm² by 22.5 Å, with a dipole correction. Its k-mesh is 2×2 shifted for structures and 3×3 shifted for energies, which are extrapolated from a Gaussian smearing of 0.2 eV. Each energy had a search for lower electronic states. rev-vdW-DF2's also tested for a magnet, and the other methods have spin only where it found one. In a bond or a structure the slab's atoms are marked (s) and the layer's (l), and z is from the slab's highest atom under the layer alone. Atoms count as bonded within 1.22 times the sum of their covalent radii plus 0.1 Å, and hollows of different stacking aren't told apart. Wavenumbers are with the slab held still, so by the reduced mass the stretch of a bond to one of its atoms is too low, by up to about half where that atom is much the lighter. The layer is held still too, so the stretch of a heavy atom's bond to one of its light atoms can be several times too low. The layer's copies are spectators, and whatever the equation names is added to them. Every structure has that same count, which stay whole on the slab but are arranged anew, and its energy is taken against the layer alone, as its own search arranged it, which needn't be the lowest way. What is added can squeeze the spectators into the rest of a small cell, which can cost more than on a wide face at this coverage. Only a metal atom that is added, bare or in a complex, may bond to spectators, and not if one of its ligands is their like. Any other bond to one counts as another species, and so as another step. Whether such a layer would form, or last at a process's temperature, isn't tested here.", "the_layer_alone_in_rev-vdW-DF2": {"copies_by_their_bonds": {"N to 2 Mo and 2 Si": 5, "N to 1 Mo and 1 Si": 5, "N to 4 Mo": 3, "N to 2 Mo and 1 Si": 2, "N to 4 Mo and 1 Si": 2, "N to 3 Mo and 1 Si": 2, "N to 1 Mo and 2 Si": 1}, "copies_under_a_slab_atom": 4, "it_rebuilds_the_face": "It moves atoms of the slab by up to about 1.5 Å."}, "known_errors": ["Against 9 binding energies of H, O and small molecules on Ru, Rh and Ir, derived from measurements, the mean absolute error was 0.33 eV (29% of the mean size) in rev-vdW-DF2, 0.49 (43%) in r²SCAN+rVV10, 0.33 (29%) in optB88-vdW and 0.29 (25%) in RPBE. In rev-vdW-DF2, all of them were too strong. RPBE's error is mostly that of NH₃ and two alkanes, which it binds too weakly or not at all. In rev-vdW-DF2, 7 differences between them of over 0.2 eV (0.61 on average) were 25% off, and 100% had the right sign. So rev-vdW-DF2 missed our pass mark (0.2 eV and 25%, with differences under 50% off and 85% right in sign). Trends between faces are barely tested. No measured case had a halogen, a precursor or a large ligand, or was on Mo or a compound.", "That check is of clean faces. Among spectators only two values were checked, water's binding among O on Ru and CO's barrier to burning among O on Rh (with 0.44 of a layer, against the measured 0.5), and the mean absolute error was 0.18 eV (20% of the mean size) in rev-vdW-DF2, 0.33 (37%) in r²SCAN+rVV10, 0.18 (21%) in optB88-vdW and 0.27 (30%) in RPBE. These are too few for a pass.", "A lower arrangement may exist. A fragment that is no step's reactant has seldom had such a start.", "Of 161 random states and tops on covered faces, a search twice as long from another seed found one lower by over 0.1 eV for 29 (18%), by 1.12 eV at most, and only a higher one for 25. It found one for 1 of the 2 that had none.", "In 14 random cases with no spin in the narrower cells, VASP's r²SCAN+rVV10 gave the saddles' heights over their two ends within 0.008 eV of this program's on average (1.0% of their mean size), and 0.04 eV at worst."], "search": "The learned potential PET-MAD relaxed 116 starts, and then 128 changes to the lowest. Some were set aside, as two spectators came within bonding distance (46 starts); one of the slab's atoms left its site (4 starts). Another learned potential relaxed the lowest again. DFT relaxed 2 of the proposed structures.", "reaction": "Cl(g) → Cl*", "its_energy_eV": {"covered": {"rev-vdW-DF2": -3.99, "r²SCAN+rVV10": -4.12, "optB88-vdW": -4.03, "RPBE": -3.47, "range": "0.65 eV, 17% of their mean size (0.13 eV without RPBE)", "signs": "agree"}, "clean": {"rev-vdW-DF2": -3.34, "r²SCAN+rVV10": -3.35, "optB88-vdW": -3.31, "RPBE": -2.87}}, "rise_from_the_clean_face_eV": {"rev-vdW-DF2": -0.65, "r²SCAN+rVV10": -0.77, "optB88-vdW": -0.72, "RPBE": -0.59, "range": "0.18 eV, 26% of their mean size (0.12 eV without RPBE)", "signs": "agree"}, "in_rev-vdW-DF2": {"bonded": "Cl to 1 Si", "bonded_on_the_clean_face": "Cl to 1 Mo and 1 Si", "bonds_to_the_slab_Å": {"Cl1–Si(s)": [2.1]}, "bader_charge_e": -0.72, "work_function_eV": {"the_layer_alone": 5.06, "with_it": 5.17}, "to_the_nearest_spectators_Å": ["Cl1–N(l) 2.96", "Cl1–N(l) 3.03", "Cl1–N(l) 3.22"], "structure_Å": "Cl1 0.00 0.00 1.58; Si(s) -1.07 -0.38 -0.19; N(l) -1.50 -2.06 0.08; N(l) -0.50 2.74 0.39; N(l) -2.38 0.75 -0.46"}, "notes_on_the_results": {"doubts": ["Cl*, with the layer, moves an atom of the slab by about 1.39 Å, so it doesn't simply lie on the face as that was cut."]}, "run_times": ["a search for a fragment's layers with the learned potential PET-MAD (100 atoms): 3,204 s on 16 vCPUs (AMD EPYC).", "anneals by molecular dynamics, and relaxations with a learned potential, and not DFT (92 atoms): 135 s on one shared H100.", "relaxations with a learned potential, and not DFT, 2 runs (92 to 93 atoms): 2 s each on one shared H100.", "rev-vdW-DF2 relaxation of a slab in our DFT code, 7 runs (92 to 93 atoms): 95 to 157 s each on 16 vCPUs (AMD EPYC, Intel Xeon).", "rev-vdW-DF2 single point on a slab in our DFT code, with a search for lower electronic states, 5 runs (92 to 93 atoms): 21 to 849 s each on 16 vCPUs (AMD EPYC, Intel Xeon).", "a search for a fragment's poses with the learned potential PET-MAD (73 atoms): 57 s on 16 vCPUs (AMD EPYC).", "a search for a fragment's poses among spectators with the learned potential PET-MAD (93 atoms): 1,095 s on 16 vCPUs (Intel Xeon).", "r²SCAN+rVV10 single point on a slab in our DFT code, with a search for lower electronic states, 3 runs (92 to 93 atoms): 301 to 408 s each on 16 vCPUs (AMD EPYC, Intel Xeon).", "optB88-vdW single point on a slab in our DFT code, with a search for lower electronic states, 3 runs (92 to 93 atoms): 57 to 161 s each on 16 vCPUs (AMD EPYC, Intel Xeon).", "RPBE single point on a slab in our DFT code, with a search for lower electronic states, 3 runs (92 to 93 atoms): 34 to 71 s each on 16 vCPUs (AMD EPYC).", "rev-vdW-DF2 force constants of an adsorbate by finite differences in our DFT code (93 atoms): 174 s on 16 vCPUs (Intel Xeon)."]}